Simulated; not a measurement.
{"formula": "YPdPtAg", "space_group": "Pmmm", "property": "optical response and colour of a metal", "method": {"name": "r²SCAN", "program": "dft", "known_error": "In our tests on 21 metals, its reflectance near 633 nm missed the measured one by 4 percentage points in the median, but by 19 to 28 in copper, TiN and AuAl₂, and in an earlier test by 38 in VN."}, "notes": ["The spectrum is that of independent particles, without local fields or spin–orbit coupling. The free electrons' damping isn't calculated, but taken as 0.1 eV. The transitions between bands are smeared by 0.1 eV, and their lifetimes, which would smooth peaks and dips, are left out.", "A reflectance is a flat surface's at normal incidence, and the colour is that of its mirror reflection in daylight. They and ε are means over polarisations. The film is free-standing and has that mean ε, and the sunlight is AM1.5G. The sphere is far smaller than the wavelength, and a value for a range is a mean over photon energy.", "r²SCAN puts the filled d bands of Ag too high, so any transitions from them begin too low, in a true metal by some tenths of an eV.", "The lowest plasmon is taken as the first energy at which ε₁ rises through zero with an ε₂ under 2, or under 5 if that zero is sharp. The strongest peak of energy loss can lie far higher. Over 8 eV ε₁ often grazes zero, so the plasmon can be many eV wide, and another zero could have counted. Its energy hasn't been tested against measurement."], "values": {"unscreened_plasma_energy_of_free_electrons_eV": 3.6, "least_unscreened_plasma_energy_over_polarisations_eV": 3.43, "polarisation_of_plasmon_and_onset": "none, as they are those of the mean ε", "lowest_plasmon_eV": 11.96, "interband_onset_eV": null, "reflectance_percent": {"450 nm": 54, "550 nm": 54, "633 nm": 58, "650 nm": 58}, "permittivity_at_633_nm": {"ε1": 1.1, "ε2": 26}, "interband_ε2": {"0.5 eV": 19, "0.75 eV": 30, "1 eV": 36, "1.25 eV": 34, "1.5 eV": 27, "2 eV": 25, "3 eV": 15, "5 eV": 8.4}, "colour_CIELAB": {"L*": 79, "a*": 3, "b*": 1, "C*": 3}, "sunlight_absorbed_by_an_opaque_piece_percent": 43, "daylight_through_a_10_nm_film_percent": 21, "width_of_hyperbolic_range_eV": 0.0, "absorption_of_a_small_sphere_in_water_um2_per_um3": {"400 to 700 nm": 13, "700 to 1350 nm": 3.8}, "mean_interband_ε2_from_800_to_2500_nm": 31}, "structure": {"cell": {"a": 3.947, "b": 4.2, "c": 4.321}, "sites": [["Y", "1a", 0, 0, 0], ["Pd", "1d", 0.5, 0, 0.5], ["Pt", "1f", 0.5, 0.5, 0], ["Ag", "1g", 0, 0.5, 0.5]], "relaxed_in": "r²SCAN", "starting_structure": "a calculated one from the Alexandria database"}, "ground_state": {"method": "r²SCAN", "program": "dft", "energy_above_hull_meV_per_atom": 49, "magnetic_order": "none"}, "notes_on_the_results": {"notes": ["The free electrons' plasma energy is 3.60 eV (3.6 along a, 3.4 along b and 3.8 along c). The mean ε₁ first rises through zero at 0.51 eV, but with an ε₂ of 29 that is too damped to count as a plasmon. The lowest zero that is sharp, or has little loss, is the plasmon at 11.96 eV.", "Up to 8 eV, the mean ε₂ of the transitions between bands has a local peak of 38 at 1.1 eV. It is already over 1 at 0.3 eV, the lowest energy that is looked at, so no onset is given. A clear window, in which it stays under 1 just above the plasmon, is looked for only where the plasmon lies under 5 eV.", "At 633 nm, by axis, ε is 6.6 + 23i along a, 1.6 + 38i along b and −5.0 + 17i along c. Depending on the polarisation, it reflects 52% along a, 63% along b and 58% along c, a contrast of 10 points by the unrounded values.", "The absorption of a small sphere of it in water has no strong, clear peak between 0.5 and 5 eV, but rises to 60 μm² per μm³ by 5 eV. The sphere's plasmon needs ε₁ near −3.5 and a small ε₂.", "From 1.14 eV to 3.61 eV, ε₁ is negative for one polarisation and positive for another, and that is the widest of several such stretches. But to count as hyperbolic it has to be larger in size than ε₂ in both, and no such range is 0.05 eV wide. Within that stretch it comes nearest at 1.60 eV, where ε is 11 + 25i along a, 17 + 31i along b and −9.8 + 27i along c."]}, "run_times": {"this_property": ["r²SCAN single point with independent-particle optics (4 atoms, 784 k-points, 392-point k-mesh for the optics, 71 bands, k·p interpolation between the k-points): 49 s on 4 vCPUs (AMD EPYC)."]}}